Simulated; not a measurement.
{"formula": "Sr2Ir3In5", "space_group": "Cmc2_1", "property": "Bader charges", "method": {"name": "r²SCAN, with Bader's analysis of the density", "program": "our DFT code", "known_error": "In our tests on over 100 crystals, our DFT code's and VASP's mean charges of an element differed by 0.01 e in the median, and by about 0.3 e at most, in perchlorates, where our DFT code's match a calculation with all the electrons."}, "notes": ["Sites are numbered by element in the order of the structure's list, and are given only where an element's atoms differ by 0.05 e or more.", "A Bader charge is not an oxidation state: in a salt it's usually smaller, and in an alloy it also counts how the atoms share the space.", "Our own script averages the atoms' charges, and gives any maximum of the density on a bond between two like atoms of a non-metal or metalloid to those atoms.", "Electrons between the atoms, as in an electride, count as an atom's unless the density has a maximum there.", "The values leave out spin–orbit coupling."], "structure": {"cell": {"a": 4.545, "b": 26.718, "c": 7.447}, "sites": [["Sr", "4a", 0, 0.0253, 0], ["Sr", "4a", 0, 0.3261, 0.0621], ["Ir", "4a", 0, 0.1095, 0.7489], ["Ir", "4a", 0, 0.2716, 0.5722], ["Ir", "4a", 0, 0.4505, 0.7861], ["In", "4a", 0, 0.0966, 0.3796], ["In", "4a", 0, 0.2068, 0.8678], ["In", "4a", 0, 0.2123, 0.271], ["In", "4a", 0, 0.3736, 0.5256], ["In", "4a", 0, 0.4484, 0.1693]], "relaxed_in": "r²SCAN", "starting_structure": "a calculated one from the Alexandria database"}, "values": {"mean_charges_e": {"Sr": 1.34, "Ir": -1.47, "In": 0.35}, "charges_of_unlike_sites_e": {"In1": 0.27, "In2": 0.44, "In3": 0.24, "In4": 0.47, "In5": 0.31}, "mean_basin_volumes_Å3": {"Sr": 17.8, "Ir": 27.8, "In": 21.4}}, "ground_state": {"method": "r²SCAN", "program": "our DFT code", "energy_above_hull_meV_per_atom": 60, "magnetic_order": "none"}, "run_times": {"this_property": ["Our DFT code, r²SCAN single point with Bader charges (20 atoms, 288 k-points): 68 s on 16 vCPUs (Intel Xeon)."]}}